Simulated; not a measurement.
{"formula": "Ba2TiTe4", "space_group": "P2_1/m", "property": "refractive index and optical absorption", "method": {"name": "r²SCAN+rVV10 by independent particles, moved to HSE06's gap, without excitons, local fields, phonons or spin–orbit coupling", "program": "dft", "known_error": "In our tests on 54 crystals with direct gaps over 1.2 eV, it missed the refractive index measured below the gap by 3% on average, while Abbe numbers were about a quarter too high, and absorption near the edge was often only half the measured."}, "notes": ["If p, d or f levels of Te form a band edge, spin–orbit coupling mixes them, which can brighten a weak or forbidden transition, though not one that parity forbids, and can shrink the spread between polarisations.", "The onsets share the error of HSE06's gap. In our tests on 150 semiconductors to which it gave 1 to 4 eV, HSE06 missed the measured gap by 0.3 eV on average, and was up to about 1 eV too narrow in ionic ones.", "Coordinates of k are in the reciprocal axes of the conventional cell.", "The remaining notes are on the crystal's structure and ground state.", "The gap in r²SCAN+rVV10 is typically 20 to 30% too narrow, by our tests."], "caution": "Some of these results are doubtful; see the notes after them.", "values": {"refractive_index_at_long_wavelengths": 2.73, "electronic_permittivity": 7.44, "refractive_index_at_589_nm": 3.55, "refractive_index_at_589_nm_by_polarisation": {"at 44° from c": 3.3, "at 25° from a": 3.51, "along b": 3.83}, "birefringence_at_long_wavelengths": 0.086, "birefringence_at_589_nm": 0.535, "abbe_number": null, "onset_of_direct_absorption_at_1_per_μm_eV": 1.95, "onset_above_band_gap_eV": 0.1, "onset_of_direct_absorption_at_10_per_μm_eV": 2.26, "direct_absorption_at_589_nm_per_μm": 5.7, "efficiency_of_an_ideal_solar_cell_0.5_μm_thick_by_direct_absorption_percent": 22.8}, "structure": {"cell": {"a": 7.553, "b": 7.524, "c": 9.801, "beta": 108.8}, "sites": [["Ba", "2e", 0.2127, 0.25, 0.0433], ["Ba", "2e", 0.2809, 0.25, 0.5777], ["Ti", "2e", 0.7862, 0.25, 0.205], ["Te", "2e", 0.5793, 0.25, 0.3711], ["Te", "2e", 0.6183, 0.25, 0.9287], ["Te", "4f", 0.0209, 0.5102, 0.2729]], "relaxed_in": "r²SCAN+rVV10", "starting_structure": "a calculated one from the Alexandria database"}, "ground_state": {"method": "r²SCAN+rVV10", "program": "dft", "energy_above_hull_meV_per_atom": 36, "magnetic_order": "none"}, "notes_on_the_results": {"notes": ["Every transition is moved up by 0.41 eV, which makes the least direct gap 1.85 eV, as in HSE06. That is also its band gap.", "The transition across r²SCAN+rVV10's least direct gap, at a point near k = (0.36, 0, 0.11), is weak: its Kane energy 2|p|²/m is 0.03 eV, as a mean over polarisations. The first transition at that point whose mean Kane energy is 1 eV or more lies 0.35 eV higher.", "Some polarisation reaches 1 per μm at 1.90 eV, and at 2.16 eV all of them do, a spread of 0.26 eV. The first polarisation lies along b and the last at 48° from a, 90° apart.", "Up to 9 eV, the mean ε₂, smoothed by 0.1 eV, has peaks of 9.4 at 3.2 eV and 7.1 at 5.5 eV.", "Light of 589 nm lies above the direct gap, so the index there is the real part of a complex one, which we haven't tested and which can change fast with the wavelength. The mean index rises by 0.1875 from 656 to 486 nm, for an Abbe number of 13.6, which doesn't count, since the crystal absorbs at or near those wavelengths.", "Sunlight (AM1.5G) offers 18.3 mA/cm² above the band gap of 1.85 eV, of which a film 500 nm thick on a mirror, with no reflection at its front, absorbs 16.0. With only the radiative loss of a perfect absorber with that gap, a film's efficiency would be 22.8%.", "Spin–orbit coupling, which is left out, narrows the least direct gap by 0.05 eV, and may move the onsets by as much."]}, "run_times": {"this_property": ["HSE06 single point with band energies (14 atoms, 30 k-points, bands at 10 k-points): 27 s on 32 vCPUs (AMD EPYC).", "r²SCAN+rVV10 single point with independent-particle optics (14 atoms, 36 k-points, 18-point k-mesh for the optics, 215 bands, k·p interpolation between the k-points): 2.4 min on 4 vCPUs (AMD EPYC).", "r²SCAN+rVV10 single point with independent-particle optics (14 atoms, 36 k-points, 1 k-point for the optics, 55 empty bands): 60 s on 4 vCPUs (AMD EPYC).", "Together these used 28 vCPU-minutes."]}}